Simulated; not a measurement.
{"material": "amorphous SiO₂/largely crystalline HfO₂ with an oxide layer of 50% Al and 50% Po", "family": "dipole layers between amorphous silica and largely crystalline hafnia", "design": {"dopant": "Al", "codopant": "Po", "share": 50}, "added_cations_1e14_per_cm2": {"Al": 3.63, "Po": 3.63}, "method": "Learned potentials made this structure. NEP89 quenched the two films, and PET-MAD relaxed them, and then, with every mass set to 25 u, melted the middle of the stack at 5000 K, held it at 3200 K for 4.5 ps, cooled it to 1400 K in 9 ps and then to 100 K, and relaxed it. r²SCAN at 500 eV (PAW, Γ point, dipole correction) then relaxed it for up to 12 steps, towards 0.12 eV/Å. Atoms tagged 0 stayed where the potentials put them, and those tagged 2 moved as one body. The undoped stacks' and crystalline oxides' values were calculated beforehand in the DFT code, with the same PAW files. A threshold shift is the vacuum step of a blank, which is the same stack with a layer of HfO₂, less this stack's.", "check_against_measurements": "This method missed its check: for six elements, differences between mean shifts were 0.32 V off, where 0.25 was allowed and predicting no change gives 0.44. That supports a large change's direction, and not its size. The other quantities are unchecked. Measured with Al alone, in other stacks: +40 mV for each 10¹⁴/cm² (Suarez-Segovia et al., IEEE Electron Device Letters), and +0.12 V for 0.56 nm of its oxide (Zheng et al., IEEE Transactions on Electron Devices, 2022). No measured shift was compared for Po.", "limits": "There is no silicon channel, gate metal or fixed charge, and the layer was put at the interface by hand. The potentials have no explicit long-range electrostatics. PET-MAD's energies favour large dipoles more than r²SCAN's do, so it probably exaggerates differences between layers. The slab's free faces can set its gap. The melt's height is fixed by an assumed volume for each oxide, which the added thickness mostly repeats.", "note": "This is one small glass. Its step scatters from glass to glass by 0.6 to 1.2 V, depending on the layer, so only the mean of many is a prediction. A state's shares are as the DFT code divides it among the atoms, and another division would give other shares.", "zero_of_the_shifts": "The blank only adds HfO₂ to HfO₂, which should shift nothing, yet its vacuum step lies 0.26 ± 0.05 V from that of the stack with no layer, for an unknown cause. So the zero of these shifts is unsure by about that much, and those from the blank were mostly more negative than the measured ones.", "threshold_shift_of_all_cells_V": {"mean": -0.625, "standard_error": 0.078, "cells": 123, "mean_from_the_stack_with_no_layer": -0.358}, "r2SCAN": {"vacuum_step_hafnia_less_silica_eV": -1.698, "slab_gap_eV": 2.7, "highest_filled_state_shares": {"Si": 0.0, "O": 0.96, "Hf": 0.04, "Po": 0.0, "Al": 0.0}, "lowest_empty_state_shares": {"Si": 0.02, "O": 0.45, "Hf": 0.02, "Po": 0.5, "Al": 0.0}, "threshold_shift_V": -0.385, "largest_force_left_eV_per_angstrom": 0.362, "dopants": {"Al": {"effective_coordination_number": 4.42, "oxygen_bond_angstrom": 1.809, "share_of_its_oxygens_on_Si": 0.19, "share_of_its_oxygens_on_Hf": 0.94}, "Po": {"effective_coordination_number": 4.06, "oxygen_bond_angstrom": 2.116, "share_of_its_oxygens_on_Si": 0.56, "share_of_its_oxygens_on_Hf": 0.44}}, "Si_O_Si_bridges": 42, "oxygens_on_one_Si": 12, "O_O_bonds": 0}, "structure_from_the_learned_potentials": {"cell_angstrom": [10.5, 10.5, 29.0], "elements": "Si Si Si O O Si O Si O O O O O Si O Si O Si O O O Si O O Si O O O O O Si Si Si O Si Si O Si O O O O Si O Si O O O O O Si Si O O O Si Si O O O Si O O Si O O O O O O O O Hf O O O Hf O O O O O O O O O O O Hf Hf O O O O Hf O Hf Hf Hf Hf Hf O O O O Hf O Hf O Hf Hf O O O O Hf O O Hf O Hf Hf Hf O O Hf Hf O Hf Hf O O O O Hf O O O O O O O O O Po Po Al O O O O O O Al O Al O Po O O O O Al O O Po", "tags": "1000001001111010101000100000111111001100000110100011111111101111011010001222122122122221111112211121212112121222112111222112211122122121112212211111111111111111111111", "positions_angstrom": [[7.405, 2.894, 12.285], [4.351, 6.326, 8.786], [2.448, 8.462, 7.937], [2.838, 4.144, 6.097], [7.627, 9.33, 5.239], [5.653, 1.527, 7.687], [5.142, 0.75, 8.993], [7.677, 0.293, 5.934], [6.146, 0.677, 6.367], [0.708, 3.797, 12.294], [0.674, 8.29, 16.523], [3.862, 6.347, 10.298], [4.979, 2.705, 15.628], [7.079, 5.138, 6.04], [7.691, 9.897, 11.436], [1.261, 4.443, 6.347], [2.02, 4.025, 10.118], [0.442, 7.311, 6.288], [4.039, 9.422, 10.623], [1.574, 8.473, 6.554], [0.241, 3.421, 5.546], [9.214, 2.897, 5.862], [8.785, 5.445, 12.178], [8.537, 1.519, 5.203], [8.112, 7.9, 5.87], [5.745, 7.101, 8.628], [7.882, 7.853, 7.49], [10.353, 6.924, 7.739], [9.702, 4.128, 9.93], [10.376, 10.028, 11.614], [0.066, 7.6, 9.227], [9.12, 10.009, 10.587], [8.494, 4.924, 10.672], [0.494, 6.261, 10.057], [7.291, 6.694, 8.48], [4.309, 4.074, 6.776], [7.392, 10.371, 14.012], [6.671, 0.005, 12.56], [3.362, 9.729, 8.285], [4.557, 2.524, 7.088], [8.149, 4.062, 5.478], [8.451, 0.153, 7.352], [8.473, 1.536, 8.22], [9.384, 8.605, 9.76], [3.755, 0.139, 9.579], [7.405, 5.312, 7.631], [1.391, 8.507, 9.172], [3.285, 7.091, 7.852], [7.002, 2.208, 8.29], [9.685, 7.836, 5.435], [7.306, 9.868, 15.545], [10.359, 2.677, 13.149], [8.012, 6.252, 9.85], [5.872, 6.151, 11.898], [2.417, 9.857, 12.665], [0.856, 10.284, 12.888], [3.815, 9.191, 12.19], [9.004, 0.878, 9.665], [3.741, 7.611, 12.575], [4.376, 4.826, 8.21], [4.223, 6.229, 11.858], [7.501, 6.847, 15.894], [6.884, 0.655, 16.466], [0.676, 4.713, 9.521], [0.984, 4.418, 7.967], [2.874, 1.299, 10.248], [0.267, 9.755, 14.254], [9.368, 2.627, 7.46], [6.426, 1.608, 12.274], [7.318, 6.586, 5.305], [1.026, 5.926, 5.709], [5.529, 4.662, 5.85], [3.651, 9.962, 19.734], [4.077, 6.324, 21.974], [6.564, 1.078, 23.733], [4.077, 9.824, 21.976], [9.065, 2.96, 19.614], [6.606, 6.325, 21.777], [1.359, 6.32, 21.798], [6.528, 4.697, 16.884], [6.563, 4.576, 23.731], [3.765, 1.071, 23.794], [10.05, 1.093, 20.061], [9.004, 8.072, 23.797], [1.319, 4.571, 23.754], [6.564, 8.081, 23.727], [9.334, 2.818, 21.982], [2.528, 4.454, 19.675], [9.203, 9.633, 19.446], [9.31, 7.273, 16.531], [2.441, 3.147, 14.304], [4.331, 8.094, 20.157], [3.718, 7.99, 16.6], [6.606, 9.831, 21.773], [2.616, 6.322, 23.377], [3.712, 0.252, 15.375], [3.72, 6.214, 19.731], [1.084, 4.763, 18.292], [10.451, 1.069, 22.277], [1.092, 1.11, 18.364], [7.857, 9.823, 23.361], [8.357, 7.876, 18.475], [1.361, 9.823, 21.796], [7.466, 10.437, 19.466], [0.87, 1.426, 12.981], [2.616, 2.82, 23.377], [7.685, 4.742, 19.483], [10.448, 4.569, 22.279], [10.13, 7.994, 20.24], [7.857, 6.322, 23.364], [2.616, 9.822, 23.378], [9.333, 9.82, 21.98], [9.956, 5.94, 17.976], [4.979, 1.052, 20.152], [6.608, 2.821, 21.774], [3.686, 2.78, 19.646], [8.887, 2.308, 12.607], [2.155, 6.669, 18.514], [7.856, 2.819, 23.363], [3.764, 8.072, 23.793], [5.195, 4.574, 22.258], [2.986, 1.996, 15.792], [8.947, 6.355, 19.693], [1.361, 2.816, 21.795], [4.079, 2.823, 21.978], [5.597, 6.746, 16.337], [6.3, 1.05, 18.452], [3.481, 4.918, 12.43], [5.194, 8.076, 22.255], [5.196, 1.074, 22.257], [4.755, 10.212, 18.008], [1.32, 8.073, 23.754], [9.003, 4.569, 23.795], [7.83, 2.419, 18.176], [10.45, 8.072, 22.279], [10.205, 4.662, 20.141], [2.158, 9.567, 18.453], [1.215, 0.897, 16.311], [1.32, 1.073, 23.754], [9.006, 1.068, 23.796], [4.972, 4.565, 20.2], [9.334, 6.321, 21.985], [3.763, 4.573, 23.792], [2.458, 1.144, 19.939], [7.153, 6.046, 13.472], [1.116, 4.979, 14.503], [4.449, 9.587, 16.363], [5.229, 9.797, 12.787], [1.689, 4.728, 16.435], [8.77, 9.268, 15.904], [9.932, 6.073, 15.097], [10.224, 3.402, 14.6], [10.074, 10.31, 17.814], [6.088, 4.529, 18.678], [0.076, 2.94, 18.283], [0.105, 9.949, 15.995], [5.31, 2.898, 18.438], [6.894, 3.009, 15.812], [6.947, 3.897, 13.578], [5.307, 5.97, 14.611], [6.009, 8.873, 15.824], [5.08, 6.058, 18.252], [2.142, 8.081, 17.451], [7.349, 3.749, 10.92], [2.716, 2.442, 17.807], [2.654, 3.051, 11.757]]}, "structure_after_r2SCAN": {"cell_angstrom": [10.5, 10.5, 29.0], "elements": "Si Si Si O O Si O Si O O O O O Si O Si O Si O O O Si O O Si O O O O O Si Si Si O Si Si O Si O O O O Si O Si O O O O O Si Si O O O Si Si O O O Si O O Si O O O O O O O O Hf O O O Hf O O O O O O O O O O O Hf Hf O O O O Hf O Hf Hf Hf Hf Hf O O O O Hf O Hf O Hf Hf O O O O Hf O O Hf O Hf Hf Hf O O Hf Hf O Hf Hf O O O O Hf O O O O O O O O O Po Po Al O O O O O O Al O Al O Po O O O O Al O O Po", "tags": "1000001001111010101000100000111111001100000110100011111111101111011010001222122122122221111112211121212112121222112111222112211122122121112212211111111111111111111111", "positions_angstrom": [[7.522, 2.921, 12.389], [4.351, 6.326, 8.786], [2.448, 8.462, 7.937], [2.838, 4.144, 6.097], [7.627, 9.33, 5.239], [5.653, 1.527, 7.687], [5.177, 0.724, 8.986], [7.677, 0.293, 5.934], [6.146, 0.677, 6.367], [0.865, 3.922, 12.415], [1.077, 8.282, 16.538], [3.882, 6.33, 10.31], [5.166, 2.894, 15.604], [7.079, 5.138, 6.04], [7.763, 9.923, 11.454], [1.261, 4.443, 6.347], [1.99, 3.96, 10.129], [0.442, 7.311, 6.288], [4.148, 9.389, 10.622], [1.574, 8.473, 6.554], [0.241, 3.421, 5.546], [9.214, 2.897, 5.862], [8.84, 5.5, 12.183], [8.537, 1.519, 5.203], [8.112, 7.9, 5.87], [5.745, 7.101, 8.628], [7.882, 7.853, 7.49], [10.353, 6.924, 7.739], [9.713, 4.108, 9.966], [10.431, 9.981, 11.649], [0.08, 7.584, 9.228], [9.182, 10.012, 10.593], [8.52, 4.936, 10.697], [0.499, 6.242, 10.055], [7.291, 6.694, 8.48], [4.309, 4.074, 6.776], [7.594, 10.247, 14.041], [6.801, -0.012, 12.639], [3.362, 9.729, 8.285], [4.557, 2.524, 7.088], [8.149, 4.062, 5.478], [8.451, 0.153, 7.352], [8.473, 1.536, 8.22], [9.411, 8.597, 9.78], [3.807, 0.103, 9.585], [7.405, 5.312, 7.631], [1.406, 8.489, 9.181], [3.285, 7.091, 7.852], [7.002, 2.208, 8.29], [9.685, 7.836, 5.435], [7.663, 9.858, 15.609], [10.518, 2.736, 13.159], [8.01, 6.239, 9.854], [5.917, 6.146, 11.934], [2.534, 9.892, 12.652], [0.978, 10.35, 12.845], [3.931, 9.195, 12.193], [9.047, 0.877, 9.663], [3.821, 7.62, 12.592], [4.376, 4.826, 8.21], [4.274, 6.228, 11.866], [7.924, 6.818, 15.775], [7.246, 0.683, 16.484], [0.684, 4.689, 9.525], [0.984, 4.418, 7.967], [2.956, 1.249, 10.307], [0.475, 9.99, 14.298], [9.368, 2.627, 7.46], [6.572, 1.615, 12.471], [7.318, 6.586, 5.305], [1.026, 5.926, 5.709], [5.529, 4.662, 5.85], [4.113, 9.888, 19.825], [4.578, 6.244, 22.052], [7.065, 0.998, 23.811], [4.578, 9.744, 22.054], [9.577, 2.879, 19.766], [7.108, 6.245, 21.854], [1.86, 6.24, 21.875], [6.997, 4.688, 16.926], [7.064, 4.496, 23.809], [4.266, 0.99, 23.872], [10.505, 0.967, 20.167], [9.505, 7.992, 23.875], [1.82, 4.491, 23.832], [7.065, 8.001, 23.804], [9.835, 2.737, 22.06], [3.022, 4.348, 19.704], [9.658, 9.554, 19.54], [9.726, 7.213, 16.571], [2.711, 2.913, 14.17], [4.756, 8.008, 20.233], [4.118, 7.966, 16.681], [7.107, 9.751, 21.85], [3.117, 6.242, 23.455], [4.162, 0.274, 15.484], [4.172, 6.126, 19.803], [1.561, 4.656, 18.333], [10.952, 0.989, 22.355], [1.569, 1.0, 18.471], [8.358, 9.742, 23.439], [8.852, 7.714, 18.471], [1.862, 9.742, 21.874], [7.815, 10.043, 19.412], [0.987, 1.501, 12.706], [3.117, 2.74, 23.454], [8.18, 4.667, 19.527], [10.95, 4.489, 22.357], [10.59, 7.913, 20.3], [8.358, 6.242, 23.442], [3.117, 9.742, 23.455], [9.834, 9.74, 22.058], [10.457, 5.837, 17.98], [5.49, 0.99, 20.222], [7.11, 2.74, 21.852], [4.194, 2.681, 19.672], [9.025, 2.388, 12.669], [2.621, 6.558, 18.513], [8.358, 2.739, 23.441], [4.265, 7.992, 23.871], [5.696, 4.494, 22.336], [3.289, 1.971, 15.82], [9.464, 6.253, 19.728], [1.862, 2.736, 21.873], [4.58, 2.743, 22.056], [6.046, 6.743, 16.459], [6.803, 0.937, 18.542], [3.566, 4.918, 12.467], [5.695, 7.995, 22.333], [5.697, 0.994, 22.335], [5.165, 10.17, 18.096], [1.821, 7.993, 23.832], [9.504, 4.489, 23.873], [8.351, 2.201, 18.464], [10.951, 7.992, 22.357], [10.725, 4.615, 20.21], [2.582, 9.472, 18.568], [1.613, 0.835, 16.401], [1.821, 0.993, 23.832], [9.507, 0.988, 23.874], [5.457, 4.479, 20.257], [9.835, 6.241, 22.063], [4.264, 4.493, 23.87], [2.944, 1.068, 20.055], [7.245, 6.15, 13.459], [1.509, 4.795, 14.592], [4.834, 9.566, 16.466], [5.345, 9.791, 12.811], [2.168, 4.291, 16.478], [9.126, 9.264, 15.97], [10.466, 6.002, 15.211], [10.512, 3.277, 14.689], [10.501, 10.244, 17.899], [6.571, 4.477, 18.744], [0.586, 2.833, 18.431], [0.451, 9.953, 16.068], [5.821, 2.84, 18.418], [7.067, 3.048, 15.785], [7.131, 3.939, 13.687], [5.556, 6.019, 14.755], [6.41, 8.845, 15.973], [5.557, 6.02, 18.353], [2.532, 8.027, 17.516], [7.388, 3.754, 11.019], [3.224, 2.256, 17.893], [2.736, 3.028, 11.75]]}, "run_times": ["melt and quench of 2 cells with the learned potential PET-MAD, 64 runs (166 atoms): 2,505 to 5,119 s each on 4 vCPUs (AMD EPYC, Intel Xeon).", "r²SCAN relaxation, 127 runs (166 atoms): 404 to 3,787 s each on 16 vCPUs (AMD EPYC, Intel Xeon).", "HSE06 single point, 4 runs (166 atoms): 652 to 1,815 s each on 16 vCPUs (AMD EPYC, Intel Xeon)."]}